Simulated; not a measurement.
{"formula": "TaNb4C4", "space_group": "I4/m", "property": "electric field gradients and quadrupole couplings", "method": {"name": "r²SCAN", "program": "dft", "known_error": "In our tests on 74 crystals, 83 quadrupole couplings of various elements lay typically 10% from the measured ones, and within 25% four times in five, though small ones can be far off."}, "notes": ["The gradients are for atoms at rest. Vzz is the tensor's principal value of largest size. A coupling is the size of eQVzz/h, for the isotope's tabulated quadrupole moment Q (Stone, IAEA, INDC(NDS)-0833, 2021).", "Spin–orbit coupling is left out, which can move the gradients at and beside Ta. In our tests it moved some heavy elements' by next to nothing, and Bi's in Bi₂Se₃ by over half."], "caution": "Some of these results are doubtful; see the notes after them.", "structure": {"cell": {"a": 6.998, "c": 4.515}, "sites": [["Ta", "2a", 0, 0, 0], ["Nb", "8h", 0.1918, 0.392, 0], ["C", "8h", 0.097, 0.7013, 0]], "relaxed_in": "r²SCAN", "starting_structure": "a calculated one from the Alexandria database"}, "values": {"sites": {"Ta": {"Vzz_1e21_V_per_m2": 37.8, "asymmetry": 0.0, "isotope": "181Ta", "quadrupole_coupling_size_MHz": 2900, "highest_NQR_line_MHz": 621}, "Nb": {"Vzz_1e21_V_per_m2": -3.59, "asymmetry": 0.64, "Vzz_axis": "at right angles to c (towards a neighbouring C)", "isotope": "93Nb", "quadrupole_coupling_size_MHz": 27.7, "highest_NQR_line_MHz": 4.47}, "C": {"Vzz_1e21_V_per_m2": 0.56, "asymmetry": 0.66}}}, "ground_state": {"method": "r²SCAN", "program": "dft", "energy_above_hull_meV_per_atom": 40, "magnetic_order": "none"}, "notes_on_the_results": {"notes": ["By Löwdin's projections, Nb's d orbitals hold 4.01 electrons, and dxy + dx²−y² − (dxz + dyz)/2 − dz² is +0.04, with z along the axis of Vzz. These counts move charge from anions to cations, so they compare only between sites with like neighbours, and to about 0.03 electron. A positive imbalance makes Vzz more positive, but uneven p orbitals, which aren't counted, often outweigh it.", "At Ta and C, a coarser mesh of k-points may change the gradient by up to a quarter, or by 0.04 × 10²¹ V/m² where it is small."]}, "run_times": {"this_property": ["r²SCAN single point with electric field gradients, 2 runs (9 atoms): 11 s (2,048 k-points) and 13 s (4,000 k-points) on 16 vCPUs (AMD EPYC).", "r²SCAN single point (9 atoms, 864 k-points): 19 s on 4 vCPUs (AMD EPYC).", "Together these used 7.7 vCPU-minutes."]}}